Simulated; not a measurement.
{"material": "Cr(110) on ZrO₂(111) (baddeleyite structure)", "family": "metal films on oxides and halides", "design": {"metal": "Cr(110)", "substrate": "ZrO2(111)"}, "interface": "Cr(110) on ZrO₂(111) (baddeleyite structure)", "metal_structure": "bcc", "model": "A clean film on a clean face, at 0 K. It is strained to a common cell with at least six of its atoms to a layer, and never to a smaller one or a multiple of that, even where the two lattices match, so it usually meets the face at many different sites. The work of adhesion is the work to part them, or twice the metal's surface energy if that is less. The contact angle follows from it by the Young–Dupré equation.", "method": "r²SCAN+rVV10 with PAW at 450 eV, in our DFT code. The learned potential PET-MAD searched for the face's reconstruction and the film's placing, and DFT relaxed the lowest that it found, with the ceramic's lower half held and the film's outer layers rigid. There is no dipole correction. Each material's crystal and surface energy, and an insulator's band edges, were calculated once beforehand, and aren't among this design's timed runs.", "check_against_measurements": {"summary": "The work of adhesion was compared with published wetting, mostly read at second hand (Harding 1970, Ogino 1973, Li 1992, Gladkikh 2015, and others). Nearly all is of liquid drops, whose works were divided by 0.78, the median ratio of the liquids' measured tensions to the calculated surface energies. On 46 pairs, changes were 0.73 J/m² off, against 0.84 for predicting none, but changes of substrate alone were no better than predicting none, and Fe, Co and Ni on silica came out about 1 J/m² too low. So the least change is supported only for a change of metal. A single contact angle, fitted to all pairs, does better, at 0.60. Pairs that reacted in the laboratory were left out, though some are allowed here, such as Ti on MgO. The angle was not scored, and the height and the barrier are unchecked. Three pairs that were found later, on Y₂O₃ and BaTiO₃, were missed by 0.4 to 0.6 J/m², and leave those figures nearly as they are. Only 16 of the listed crystals were compared, so the rest are unchecked, as are films of Sb, Bi and compounds.", "properties": {"work of adhesion": {"bar": "missed, with an error in a change of 0.73 J/m² where at most 0.45 was allowed, and 73% of signs right where 80% were needed", "least_change_taken_as_resolved": "0.8 J/m²"}}, "failed": {"a work of adhesion's change between two substrates": "an error in a change of 0.68 J/m², against a bar of 0.45 and 0.60 for predicting no change"}}, "warnings": ["A barrier below about 1 eV may be no barrier at all, since r²SCAN's Fermi level stops near its own conduction edge, which lies up to 0.8 eV below HSE06's.", "This method makes chromium far too magnetic, with 2.4 to 2.8 μB inside test films and a lattice constant of 2.945 Å in our DFT code, and 2.7 μB and 2.950 Å for the crystal in VASP, against a measured 0.62 μB and 2.884 Å (as quoted by Harris-Lee et al. 2021, arXiv:2103.02532). Held nonmagnetic, in cells of other strains, its surface energy was a quarter higher, and its work to part about 0.1 J/m² higher on three oxides and 1.0 higher on one nitride. So its values needn't be real chromium's.", "The pair was screened for reactions by a potential with no spin, which can miss this metal's."], "work_of_adhesion_J_per_m2": 1.86, "work_to_part_J_per_m2": 1.86, "work_to_part_before_sides_relax_J_per_m2": 2.6, "work_to_part_by_PET_MAD_J_per_m2": 2.11, "contact_angle_degrees": 114, "metal_surface_energy_J_per_m2": 3.13, "ceramic_surface_energy_mean_of_both_faces_J_per_m2": 1.57, "first_layer_above_highest_ceramic_atom_angstrom": 1.52, "first_layer_to_nearest_ceramic_atom": {"Cr–O": {"least_angstrom": 1.92, "mean_angstrom": 2.23}, "Cr–Zr": {"least_angstrom": 2.8, "mean_angstrom": 3.08}}, "area_angstrom2": 49.4, "film_principal_strains": [0.0579, -0.048], "angle_as_laid_between_film_shortest_in_plane_bond_and_face_shortest_repeat_degrees": 19.7, "k_mesh": [4, 4, 1], "electron_barrier_with_HSE06_edges_eV": 0.95, "ceramic_HSE06_gap_on_its_mesh_eV": 5.23, "barrier_range_over_the_middle_atoms_eV": 0.97, "barrier_definition": "The bulk's HSE06 conduction edge, lined up on the electrostatic potential at the slab's middle atoms, less the slab's r²SCAN+rVV10 Fermi level. The range is the span of those atoms' line-ups. That span is between single sites of a thin, relaxed slab, and isn't the mean's error. In 101 test designs the innermost atoms alone moved the mean by at most about 0.25 eV.", "bulk_HSE06_and_r2SCAN_edges_seconds_on_16_CPUs": 103, "structure_relaxed_by_PET_MAD": {"cell_angstrom": [[7.328, 0.0, 0.0], [-3.144, 6.743, 0.0], [0.0, 0.0, 26.391]], "elements": ["O", "O", "O", "O", "Zr", "Zr", "Zr", "Zr", "O", "O", "O", "O", "O", "O", "O", "O", "Zr", "Zr", "Zr", "Zr", "O", "O", "O", "O", "O", "O", "O", "O", "Zr", "Zr", "Zr", "Zr", "O", "O", "O", "O", "Cr", "Cr", "Cr", "Cr", "Cr", "Cr", "Cr", "Cr", "Cr", "Cr", "Cr", "Cr", "Cr", "Cr", "Cr", "Cr", "Cr", "Cr", "Cr", "Cr", "Cr", "Cr", "Cr", "Cr", "Cr", "Cr", "Cr", "Cr", "Cr", "Cr", "Cr", "Cr"], "positions_angstrom": [[3.321, 3.567, 5.5], [-1.075, 2.902, 5.769], [1.007, 5.459, 5.839], [-2.502, 6.27, 6.024], [2.987, 5.273, 6.437], [-0.751, 4.881, 6.503], [4.346, 2.312, 6.693], [0.361, 1.599, 6.773], [5.783, 0.697, 7.093], [2.43, 1.574, 7.156], [4.626, 4.116, 7.619], [0.308, 3.471, 7.751], [-0.534, 5.826, 8.326], [2.45, 5.175, 8.499], [0.43, 0.945, 8.73], [4.364, 1.859, 8.908], [2.452, 0.882, 9.282], [5.877, 0.402, 9.359], [0.571, 4.445, 9.516], [4.019, 3.958, 9.611], [2.14, 2.982, 9.964], [-1.328, 3.987, 10.185], [0.881, 6.434, 10.366], [3.68, 5.689, 10.669], [6.299, 1.4, 11.218], [1.805, 0.755, 11.333], [4.065, 3.101, 11.664], [0.686, 4.155, 11.741], [-1.287, 3.224, 12.218], [2.175, 2.7, 12.2], [4.136, 6.727, 12.388], [0.257, 6.218, 12.371], [-1.565, 5.287, 12.74], [2.17, 6.302, 13.312], [0.38, 2.155, 13.453], [2.881, 1.136, 13.512], [6.219, 2.444, 14.927], [3.664, 4.053, 14.974], [5.448, 7.582, 14.874], [8.536, 5.599, 14.976], [8.459, 3.388, 14.946], [5.848, 5.023, 14.768], [3.879, 1.81, 14.939], [3.288, 6.648, 15.004], [7.225, 4.154, 16.838], [4.695, 5.808, 16.837], [9.89, 2.431, 16.822], [1.974, 7.529, 16.832], [7.55, 1.599, 16.856], [4.958, 3.312, 16.884], [7.018, 6.644, 16.796], [2.317, 4.949, 16.862], [6.231, 2.445, 18.808], [3.613, 4.131, 18.808], [5.705, 7.502, 18.808], [8.323, 5.817, 18.808], [8.586, 3.288, 18.808], [5.968, 4.974, 18.808], [3.876, 1.602, 18.808], [3.35, 6.66, 18.808], [7.277, 4.131, 20.89], [4.659, 5.817, 20.89], [9.895, 2.445, 20.89], [2.041, 7.502, 20.89], [7.54, 1.602, 20.891], [4.922, 3.288, 20.891], [7.014, 6.66, 20.891], [2.304, 4.974, 20.891]]}, "structure_relaxed_by_DFT": {"cell_angstrom": [[7.328, 0.0, 0.0], [-3.144, 6.743, 0.0], [0.0, 0.0, 26.391]], "elements": ["O", "O", "O", "O", "Zr", "Zr", "Zr", "Zr", "O", "O", "O", "O", "O", "O", "O", "O", "Zr", "Zr", "Zr", "Zr", "O", "O", "O", "O", "O", "O", "O", "O", "Zr", "Zr", "Zr", "Zr", "O", "O", "O", "O", "Cr", "Cr", "Cr", "Cr", "Cr", "Cr", "Cr", "Cr", "Cr", "Cr", "Cr", "Cr", "Cr", "Cr", "Cr", "Cr", "Cr", "Cr", "Cr", "Cr", "Cr", "Cr", "Cr", "Cr", "Cr", "Cr", "Cr", "Cr", "Cr", "Cr", "Cr", "Cr"], "positions_angstrom": [[3.321, 3.567, 5.5], [-1.075, 2.902, 5.769], [1.007, 5.459, 5.839], [-2.502, 6.27, 6.024], [2.987, 5.273, 6.437], [-0.751, 4.881, 6.503], [4.346, 2.312, 6.693], [0.361, 1.599, 6.773], [5.783, 0.697, 7.093], [2.43, 1.574, 7.156], [4.626, 4.116, 7.619], [0.308, 3.471, 7.751], [-0.534, 5.826, 8.326], [2.45, 5.175, 8.499], [0.43, 0.945, 8.73], [4.364, 1.859, 8.908], [2.452, 0.882, 9.282], [5.877, 0.402, 9.359], [0.571, 4.445, 9.516], [4.02, 3.962, 9.634], [2.134, 2.979, 9.953], [-1.322, 3.991, 10.178], [0.874, 6.435, 10.357], [3.666, 5.69, 10.687], [6.29, 1.395, 11.182], [1.794, 0.736, 11.304], [4.073, 3.082, 11.646], [0.688, 4.154, 11.714], [-1.253, 3.208, 12.201], [2.183, 2.686, 12.191], [4.15, 6.756, 12.403], [0.272, 6.206, 12.347], [-1.571, 5.276, 12.73], [2.138, 6.306, 13.306], [0.346, 2.131, 13.345], [2.911, 1.12, 13.46], [6.202, 2.422, 15.02], [3.519, 4.116, 15.01], [5.669, 7.459, 15.02], [8.357, 5.698, 15.039], [8.486, 3.289, 14.972], [5.871, 4.976, 14.749], [3.86, 1.72, 15.019], [3.241, 6.638, 15.044], [7.208, 4.118, 17.09], [4.606, 5.798, 17.084], [9.842, 2.423, 17.099], [1.982, 7.49, 17.106], [7.496, 1.569, 17.108], [4.888, 3.294, 17.092], [6.959, 6.628, 17.058], [2.244, 4.937, 17.118], [6.177, 2.424, 19.205], [3.559, 4.11, 19.205], [5.651, 7.482, 19.205], [8.269, 5.796, 19.205], [8.532, 3.267, 19.205], [5.914, 4.953, 19.205], [3.822, 1.581, 19.205], [3.296, 6.639, 19.205], [7.223, 4.11, 21.288], [4.605, 5.796, 21.288], [9.841, 2.424, 21.288], [1.987, 7.482, 21.288], [7.486, 1.581, 21.288], [4.868, 3.267, 21.288], [6.96, 6.639, 21.288], [2.25, 4.953, 21.288]]}, "run_times": ["search of a film's placings with PET-MAD (68 atoms): 64 s on 16 vCPUs (AMD EPYC).", "r²SCAN+rVV10 relaxation of a slab in our DFT code, 6 runs (32 to 68 atoms): 86 to 614 s each on 16 vCPUs (AMD EPYC, Intel Xeon).", "r²SCAN+rVV10 levels of a slab in our DFT code (68 atoms): 93 s on 16 vCPUs (Intel Xeon)."]}